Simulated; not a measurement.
{"formula": "Sr2MnMoO6", "space_group": "C2/c", "property": "magnetic ordering temperature, exchange couplings and magnons", "method": {"name": "r²SCAN+U (U = 1.7 eV on Mn and 2.7 eV on Mo) fit to collinear orders' energies, with a classical Monte Carlo", "program": "The DFT code and UppASD 6.0.2", "known_error": "On oxides and fluorides with a U it was mostly too low, and came within a quarter of the measured ordering temperature for 7 of 9 in our first test but only 1 of 11 in a second, where it gave 0.1 to 2 times the measured one, and it was far too high for a ferromagnetic iodide."}, "notes": ["These values belong to the calculated collinear order, which may well not be the real one, and another order would have others.", "The couplings are from the energies of collinear orders, with the relaxed crystal held. 20 runs were made, in cells of up to 80 atoms. The k-meshes have 18 to 36 points.", "The model leaves out anisotropy, which can hold a collinear order against a small gain.", "The Curie–Weiss temperature is much rougher than an ordering temperature, and can have the wrong sign where couplings compete.", "A coupling's neighbours are the number of such pairs that an atom of its first site has, on average.", "With the same couplings, quantum spins S would have mean-field and Curie–Weiss temperatures (S + 1)/S times as large as these classical ones.", "With a U the couplings and magnons may still be too strong. Classical spins order too low, which can hide that in the temperature.", "The remaining notes are on the crystal's structure and ground state.", "In our tests on oxides of divalent Mn or Ni, the gap in r²SCAN with a U was mostly too narrow, by up to 1.8 eV.", "r²SCAN+U can choose the wrong magnetic order, or give one to a crystal that really has none."], "caution": "Some of these results are doubtful; see the notes after them.", "values": {"neel_temperature_K": null, "mean_field_temperature_K": null, "curie_weiss_temperature_K": -95, "model_keeps_the_order": false, "magnon_bandwidth_meV": null, "mean_spins_with_what_they_induce_μB": {"Mn": 5.0}, "chief_couplings": [{"pair": "Mn–Mn", "distance_Å": 5.64, "neighbours": 2, "spins": "opposed", "J_meV": -2.05}, {"pair": "Mn–Mn", "distance_Å": 5.64, "neighbours": 2, "spins": "opposed", "J_meV": -1.99}, {"pair": "Mn–Mn", "distance_Å": 5.67, "neighbours": 2, "spins": "opposed", "J_meV": -1.37}, {"pair": "Mn–Mn", "distance_Å": 5.67, "neighbours": 2, "spins": "opposed", "J_meV": -1.3}, {"pair": "Mn–Mn", "distance_Å": 5.67, "neighbours": 4, "spins": "parallel", "J_meV": -0.98}, {"pair": "Mn–Mn", "distance_Å": 7.95, "neighbours": 2, "spins": "parallel", "J_meV": -1.26}, {"pair": "Mn–Mn", "distance_Å": 7.99, "neighbours": 2, "spins": "parallel", "J_meV": -1.23}, {"pair": "Mn–Mn", "distance_Å": 8.07, "neighbours": 2, "spins": "parallel", "J_meV": -1.09}]}, "structure": {"cell": {"a": 7.953, "b": 8.069, "c": 7.992, "beta": 90.12}, "sites": [["Sr", "4e", 0, 0.0097, 0.25], ["Sr", "4e", 0, 0.5083, 0.25], ["Mn", "4c", 0.25, 0.25, 0], ["Mo", "4d", 0.25, 0.25, 0.5], ["O", "8f", 0.0141, 0.2224, 0.5423], ["O", "8f", 0.2068, 0.2482, 0.2637], ["O", "8f", 0.2208, 0.4863, 0.5019]], "relaxed_in": "r²SCAN+U (U = 1.7 eV on Mn and 2.7 eV on Mo)", "starting_structure": "a calculated one from the Materials Project"}, "ground_state": {"method": "r²SCAN+U", "program": "dft", "energy_above_hull_meV_per_atom": 0, "magnetic_order": "antiferromagnetic"}, "notes_on_the_results": {"notes": ["They are fitted to E = −Σ J e·e over pairs of unit vectors, so a positive J favours parallel spins. There are 8 couplings, out to 8.1 Å, which take in those of longer bonds. The fit misses the energies by 0.03 meV per spin, where those energies span 15 meV per spin. One of the orders lies 1.5 meV per spin below the calculated order.", "All of one atom's couplings add up to: Mn +2.36 meV. In such a sum each counts as positive where it favours this order. In the model, parallel spins lie 13 meV per spin above this order, with the structure held.", "Cooled in UppASD, the model ends in a spiral or canted state, 2.5 meV per spin below this order. That gain is 67.8% of the cooled state's energy. In that state the Mn–Mn pairs at 5.64 Å that are opposed in this order have a mean cosine of 0.00, and the Mn–Mn pairs at 5.67 Å that are opposed in this order have a mean cosine of 0.00.", "In a classical Monte Carlo (UppASD) the cooled state orders at 15 K, against 28 K in mean field. Since that state isn't the collinear order that was calculated, neither of its temperatures is given as a value.", "The remaining notes are on the crystal's structure and ground state.", "The crystal's relaxation began in space group P4_2/n with 40 atoms in the primitive cell, and didn't keep that symmetry."]}, "run_times": {"this_property": ["r²SCAN+U single point, 20 runs (spin-polarised): from 20 s (80 atoms, 18 k-points) to 2.5 min (80 atoms, 24 k-points) on 16 vCPUs, summing to 27 min.", "UppASD, classical Heisenberg Monte Carlo temperature scan with the model's ground state (4 spins and 36 couplings per cell, supercells of some thousands of spins): 23 s on 16 vCPUs (AMD EPYC).", "Together these used 7.2 vCPU-hours."]}}